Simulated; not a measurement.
{"formula": "Ge", "space_group": "Fd-3m", "property": "sound speeds, the Debye temperature, and rough estimates of the thermal conductivity", "method": {"name": "Christoffel's equation for sound, starting from the crystal as relaxed in r²SCAN", "program": "dft", "run_in": "r²SCAN", "by_quantity": ["Debye temperature, longitudinal speed of sound, transverse speed of sound: r²SCAN, from the elastic constants"], "in_general": "The elastic constants, from strained cells in the ground state's own method, give the speeds and the Debye temperature. Cahill's model gives the conductivity of a glass, and Slack's formula a rough one for the crystal, with no scattering calculated and the anharmonicity guessed from Poisson's ratio. In our test on 51 measured crystals, with r²SCAN's elastic constants, Slack's was typically off by a factor of 2.6, either way. The ground state's own program gives the stresses. Our own scripts fit the elastic constants to them, and apply the published formulas."}, "structure": {"origin_choice": 2, "cell": {"a": 5.673}, "sites": [["Ge", "8a", 0.125, 0.125, 0.125]], "relaxed_in": "r²SCAN", "starting_structure": "a measured one from the Crystallography Open Database"}, "values": {"longitudinal_sound_speed_of_a_polycrystal_in_km/s": 5.24, "shear_sound_speed_of_a_polycrystal_in_km/s": 3.23, "Debye_mean_of_the_sound_speeds_in_km/s": 3.55, "highest_sound_speed_in_any_direction_in_km/s": 5.52, "lowest_sound_speed_in_any_direction_in_km/s": 2.79, "acoustic_impedance_of_a_polycrystal_in_MRayl": 27.7, "Debye_temperature_from_the_elastic_constants_in_K": 372, "least_lattice_thermal_conductivity_at_300_K_by_Cahill's_model_in_W/(m_K)": 0.74, "lattice_thermal_conductivity_at_300_K_by_Slack's_formula_in_W/(m_K)": 46.5}, "notes_on_the_results": {"notes": ["Sound, from the elastic constants by the DFT code's r²SCAN: in a polycrystal 5.24 km/s lengthwise and 3.23 in shear, from a bulk modulus of 71.5 GPa, a shear modulus of 55.2 GPa and a density of 5.29 g/cm³. Its acoustic impedance is 27.7 MRayl.", "The three waves' speeds in km/s are 4.89, 3.57 and 3.57 along a. Over all directions they range from 2.79 to 5.52.", "Debye temperature: 372 K, from a mean speed of 3.55 km/s, which is over the single crystal's directions and weights the slowest waves most.", "Cahill's model gives 0.74 W/(m K) at 300 K for the conductivity that its lattice would have as a glass, which is roughly the least that it could have.", "Slack's formula gives 47 W/(m K) at 300 K, for 2 atoms in the primitive cell and a Grüneisen parameter of 1.26, which is only guessed from Poisson's ratio, 0.19. No scattering of phonons was calculated."]}, "run_times": {"this_calculation": ["r²SCAN relaxation in a fixed cell for the elastic constants, 2 runs (2 atoms, 20×20×20 k-mesh, 3 steps): 11 to 12 s each on 16 vCPUs (Intel Xeon)."]}}